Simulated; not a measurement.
{"material": "amorphous Ta₅₂Si₃₃Nb₁₅ oxide", "nominal_atomic_percent": {"Nb": 4.5, "O": 70.01, "Si": 9.9, "Ta": 15.59}, "how_its_cells_were_made": "The learned potential PET-MAD-S 1.6 cooled 6 melts of about 100 atoms (starting temperature 4300 to 4500 K) at 94 to 99 K/ps, with its pressure corrected to DFT's, to 45% of their starting temperature, and then to 300 K in a few ps. VASP, in r²SCAN+rVV10 without spin, then relaxed each glass's atoms and volume at 0 K. Springs kept the hot anions from pairing. So fast a quench leaves more disorder than a real glass has, and the composition may really crystallise or unmix.", "cell": "Number 2 of 6. One cell's values scatter about the glass's.", "atoms_in_the_cell": {"Nb": 5, "O": 70, "Si": 10, "Ta": 15}, "structure": {"method": "A learned potential's quench, last relaxed in r²SCAN+rVV10 by our DFT code.", "cubic_cell_side_angstrom": 11.197, "positions_angstrom": {"Nb": [[6.57, 1.65, 0.24], [9.72, 10.98, 7.16], [0.79, 9.61, 11.07], [9.57, 9.62, 4.23], [10.11, 1.38, 10.41]], "O": [[10.58, 5.71, 4.38], [8.56, 6.11, 8.44], [2.14, 6.24, 8.42], [0.79, 2.0, 10.33], [9.52, 9.14, 7.45], [7.71, 1.14, 3.17], [7.01, 5.15, 5.79], [5.83, 7.49, 5.31], [6.19, 10.21, 6.64], [7.18, 6.05, 2.96], [10.28, 0.17, 8.88], [9.21, 3.88, 6.64], [8.41, 8.38, 9.88], [0.35, 4.33, 7.77], [2.1, 0.27, 0.52], [9.67, 10.48, 2.78], [6.6, 6.03, 10.2], [10.59, 6.38, 10.04], [1.58, 5.7, 5.85], [6.85, 3.97, 8.58], [2.29, 7.5, 3.37], [5.53, 0.41, 4.43], [8.49, 4.09, 4.04], [6.84, 9.78, 3.21], [7.22, 2.49, 5.51], [9.88, 2.04, 1.13], [8.68, 4.59, 10.62], [0.7, 8.82, 1.61], [4.13, 5.65, 4.12], [8.16, 0.84, 7.58], [1.53, 4.79, 3.21], [0.81, 4.93, 0.66], [8.44, 10.75, 5.44], [4.08, 0.22, 10.16], [2.59, 8.91, 11.0], [3.71, 1.11, 2.92], [5.54, 1.59, 7.42], [9.82, 2.8, 9.07], [8.09, 1.08, 10.59], [4.71, 4.07, 6.65], [7.28, 2.89, 1.37], [11.03, 6.92, 7.4], [2.62, 3.24, 1.32], [3.97, 9.52, 5.36], [3.24, 5.8, 1.61], [4.82, 7.71, 2.64], [0.93, 1.39, 3.12], [3.23, 2.31, 8.62], [4.37, 6.65, 7.17], [2.26, 0.84, 5.42], [11.09, 8.71, 9.79], [0.12, 8.73, 4.17], [1.79, 10.64, 9.19], [3.8, 9.26, 7.92], [4.22, 4.82, 9.13], [5.42, 2.53, 10.29], [9.97, 1.93, 4.09], [6.98, 7.99, 0.95], [2.28, 10.12, 3.28], [10.81, 1.83, 6.88], [6.38, 8.11, 8.16], [10.9, 10.92, 5.55], [9.69, 6.74, 1.53], [8.64, 7.88, 3.73], [5.6, 9.48, 10.49], [10.76, 11.01, 0.12], [5.86, 0.42, 1.56], [0.72, 3.4, 5.14], [4.28, 7.42, 9.71], [9.6, 4.38, 2.02]], "Si": [[0.79, 4.94, 4.64], [10.35, 3.24, 7.61], [7.68, 5.1, 9.4], [1.33, 8.78, 3.11], [3.73, 6.29, 8.7], [0.98, 5.78, 7.38], [2.04, 4.72, 1.67], [6.46, 0.15, 3.06], [3.62, 6.68, 2.94], [8.0, 3.87, 5.59]], "Ta": [[2.26, 1.49, 1.9], [4.99, 3.21, 8.45], [0.36, 1.54, 5.03], [3.47, 11.04, 4.45], [8.89, 2.55, 2.62], [9.07, 5.92, 3.19], [2.39, 1.07, 9.77], [9.8, 7.6, 8.7], [6.63, 7.93, 10.05], [5.18, 5.63, 5.7], [10.18, 5.38, 0.32], [6.8, 0.79, 6.3], [3.85, 9.53, 9.78], [6.7, 7.92, 2.71], [5.22, 8.66, 6.73]]}}, "density": {"method": "The volume that VASP's r²SCAN+rVV10 gave after the learned potential's quench.", "known_error": "It was 4% from the measured density (root mean square) in 45 oxide glasses and dense films.", "g_per_cm3": 5.42}, "thermal_conductivity": {"method": "Calculated by the harmonic theory of Allen and Feldman, in r²SCAN+rVV10 without spin, by our plane-wave PAW DFT code. That relaxed the cell's atoms again at its volume, to 0.003 eV/Å, and found its force constants by perturbation theory, at 500 eV and Γ. They were interpolated to 4×4×4 wavevectors, with the long-ranged forces of the Born charges. A mode's diffusivity sums its couplings to the others by the heat flux, and we gave that sum's delta function a Gaussian's standard deviation of 1.2 meV, which is four spacings of the lower half of the modes. The modes have Bose–Einstein statistics, and the structure is frozen at every temperature. Anharmonicity, the long free paths of sound waves, any electrons' heat and a film's interfaces are left out.", "known_error": "It usually reads low, and it failed its check on films. For about 55 bulk oxide glasses at room temperature, it gave a median 0.8 of the measured value, and 0.65 to 1.1 for eight in ten. About a quarter of those were measured as diffusivities, which we multiplied by our own heat capacities. For 19 oxide and nitride films the median was 0.8 too, but that range was 0.5 to 1.6, and it predicted the changes between one laboratory's films no better than assuming none. In–Zn and In–Ga–Zn oxides read 0.45 to 0.75, and no oxide of Hf or Zr could be checked. Other temperatures are nearly unchecked, and the cold values can be much lower still, as Si₃N₄'s was at 100 K.", "at_300_k_w_per_m_k": 0.63, "along_x_y_and_z_at_300_k_w_per_m_k": [0.628, 0.675, 0.588], "by_temperature_w_per_m_k": {"100 K": 0.333, "150 K": 0.444, "200 K": 0.524, "250 K": 0.584, "300 K": 0.63, "400 K": 0.696, "500 K": 0.737, "600 K": 0.764}}, "dielectric_response": {"method": "Perturbation theory in r²SCAN+rVV10 by our DFT code, on a shifted 2×2×2 mesh, with the ions' part from the harmonic modes at Γ. One soft mode can dominate that part in a cell.", "known_error": "These weren't themselves checked against measurements. In 356 oxide cells both constants were a median 2% above those of a method in VASP, whose static constant erred by about 25% against measured oxides. That one was 1.6 to 1.8 times too high for five of nine films with much La or Zr, and only 0.4 to 0.6 of the four highest measured constants, those of Nb₂O₅, SrTa₂O₆, LaLuO₃ and a bismuth borate.", "electronic_dielectric_constant": 3.65, "static_dielectric_constant": 14.0, "mean_born_charges_e": {"Nb": 5.65, "O": -2.23, "Si": 3.92, "Ta": 5.92}}, "run_times": ["r²SCAN+rVV10 relaxation, perturbation theory with a field and Allen–Feldman sums in our DFT code (100 atoms): 530 s on 16 vCPUs (AMD EPYC)."]}